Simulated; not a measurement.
{"formula": "SrCoP", "space_group": "P4/nmm", "property": "electric field gradients and quadrupole couplings", "method": {"name": "r²SCAN+rVV10", "program": "dft", "known_error": "In our tests on 74 crystals, none a known magnet or with a U, 83 quadrupole couplings lay typically 10% from the measured ones, but small ones can be far off, and in four salts with nearly degenerate d orbitals Fe's Mössbauer splittings were mostly 1.6 to 3 times too large."}, "notes": ["The gradients are for atoms at rest. Vzz is the tensor's principal value of largest size. A coupling is the size of eQVzz/h, for the isotope's tabulated quadrupole moment Q (Stone, IAEA, INDC(NDS)-0833, 2021).", "The gradients are those of the magnetic state, whose order, uneven filling of the orbitals or slight distortion can give a site a gradient or an asymmetry that the structure's symmetry forbids. Where it makes a site's atoms differ, the largest is given. An NQR line leaves out the hyperfine field of that order, which would split it.", "The remaining notes are on the crystal's structure and ground state.", "r²SCAN puts the magnetic metals Cr, Fe and Co too low in energy beside many of their compounds, so one that has been made can seem unstable, most of all where that element is among its competing phases.", "r²SCAN+rVV10 can give a metal moments that are too large, or that the real one lacks, and can choose the wrong order."], "caution": "Some of these results are doubtful; see the notes after them.", "structure": {"origin_choice": 2, "cell": {"a": 3.812, "c": 8.933}, "sites": [["Sr", "2c", 0.25, 0.25, 0.2941], ["Co", "2a", 0.75, 0.25, 0], ["P", "2c", 0.25, 0.25, 0.8744]], "relaxed_in": "r²SCAN+rVV10", "starting_structure": "a calculated one from the Alexandria database"}, "values": {"sites": {"Sr": {"Vzz_1e21_V_per_m2": -4.42, "asymmetry": 0.0, "isotope": "87Sr", "quadrupole_coupling_size_MHz": 32.6, "highest_NQR_line_MHz": 5.43}, "Co": {"Vzz_1e21_V_per_m2": -2.21, "asymmetry": 0.0, "Vzz_axis": "along c", "isotope": "59Co", "quadrupole_coupling_size_MHz": 22.5, "highest_NQR_line_MHz": 4.81}, "P": {"Vzz_1e21_V_per_m2": 0.77, "asymmetry": 0.0}}}, "ground_state": {"method": "r²SCAN+rVV10", "program": "dft", "energy_above_hull_meV_per_atom": 79, "magnetic_order": "ferromagnetic", "kind_of_order_is_decided_in_this_method": false}, "notes_on_the_results": {"notes": ["By Löwdin's projections, Co's d orbitals hold 7.99 electrons, and dxy + dx²−y² − (dxz + dyz)/2 − dz² is −0.19, with z along the axis of Vzz. These counts move charge from anions to cations, so they compare only between sites with like neighbours, and to about 0.03 electron. A positive imbalance makes Vzz more positive, but uneven p orbitals, which aren't counted, often outweigh it.", "At Sr and P, a coarser mesh of k-points may change the gradient by up to a quarter, or by 0.04 × 10²¹ V/m² where it is small.", "The remaining notes are on the crystal's structure and ground state.", "An estimate puts this formula's other structure higher. It rests on a stored DFT result in the DFT code's r²SCAN, shifted by a fit to the scale of the DFT code's r²SCAN+rVV10. Only the shift depends on a structure that a learned potential relaxed.", "The magnetic order is undecided, since the lowest states are too close to rank with confidence."]}, "run_times": {"this_property": ["r²SCAN+rVV10 single point with electric field gradients, 2 runs (6 atoms, spin-polarised): 27 s (1,440 k-points) and 42 s (3,072 k-points) on 16 vCPUs (AMD EPYC).", "r²SCAN+rVV10 single point (6 atoms, 800 k-points, spin-polarised): 16 s on 16 vCPUs (AMD EPYC).", "Together these used 23 vCPU-minutes."]}}